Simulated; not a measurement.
{"formula": "Sr3Hf2O7", "space_group": "I4/mmm", "property": "Seebeck coefficient against doping and temperature", "of": {"carriers": "holes"}, "method": {"name": "Boltzmann equation at a constant relaxation time, on r²SCAN's bands with spin–orbit coupling", "program": "The DFT code and BoltzTraP2 26.3.1", "known_error": "In our only tests with gaps over 1 eV in r²SCAN, on three oxides and TiCoSb, whose gaps reach 2.2 eV, it fell short of all 14 measured coefficients, typically by a third. Our checks add no k-points between the lines that a note describes, so a value can occasionally be off by several times what they show, above all where many bands cross near an edge, as in a supercell."}, "notes": ["Each mass is that of one parabolic band with as many holes and the same conductivity or Seebeck coefficient.", "The values without an axis are for grains of all orientations side by side.", "While one sign of carrier conducts, the coefficient depends on how the relaxation time changes with energy, and not on its length. The second set of values has scattering in proportion to the density of states, which in doped crystals missed measurements by more, nearly always falling short, and sometimes had the wrong sign.", "Doping only moves the Fermi level in the static crystal's bands, which is crude at 10²¹ per cm³. Phonon drag and polarons are left out, and whether the crystal can be so doped or so heated isn't calculated.", "The remaining notes are on the crystal's structure and ground state.", "The gap in r²SCAN is typically 20 to 30% too narrow, by our tests."], "caution": "Some of these results are doubtful; see the notes after them.", "structure": {"cell": {"a": 4.108, "c": 20.902}, "sites": [["Sr", "2a", 0, 0, 0], ["Sr", "4e", 0, 0, 0.1865], ["Hf", "4e", 0, 0, 0.4004], ["O", "2b", 0, 0, 0.5], ["O", "4e", 0, 0, 0.3014], ["O", "8g", 0, 0.5, 0.0979]], "relaxed_in": "r²SCAN", "starting_structure": "a calculated one from the Alexandria database"}, "values": {"net_doping_per_cm3": [1e+18, 1e+19, 1e+20, 1e+21], "seebeck_coefficient_microvolt_per_K": {"300 K": [636, 438, 247, 115], "600 K": [768, 570, 374, 199], "900 K": [835, 636, 439, 249]}, "seebeck_coefficient_with_scattering_by_density_of_states_microvolt_per_K": {"300 K": [569, 371, 178, 19], "600 K": [674, 476, 279, 104], "900 K": [746, 547, 350, 165]}, "seebeck_coefficient_by_axis_microvolt_per_K": {"a": {"300 K": [642, 445, 255, 123], "600 K": [778, 580, 384, 207], "900 K": [848, 650, 452, 262]}, "c": {"300 K": [629, 431, 239, 106], "600 K": [757, 559, 363, 189], "900 K": [818, 619, 422, 231]}}, "conductivity_over_relaxation_time_1e18_per_ohm_m_s": {"300 K": [0.015, 0.14, 1.4, 9.7], "600 K": [0.0094, 0.094, 0.92, 8.0], "900 K": [0.0072, 0.072, 0.71, 6.6]}, "conductivity_over_relaxation_time_by_axis_1e18_per_ohm_m_s": {"a": {"300 K": [0.011, 0.11, 1.0, 7.8], "600 K": [0.0075, 0.075, 0.74, 6.6], "900 K": [0.006, 0.06, 0.6, 5.6]}, "c": {"300 K": [0.022, 0.22, 2.1, 13], "600 K": [0.013, 0.13, 1.3, 11], "900 K": [0.0095, 0.095, 0.94, 8.5]}}, "fermi_level_below_the_valence_band_top_eV": {"300 K": [-0.13, -0.07, 0.0, 0.09], "600 K": [-0.33, -0.21, -0.09, 0.04], "900 K": [-0.56, -0.39, -0.21, -0.02]}, "conductivity_mass_in_electron_masses": {"300 K": [1.9, 1.9, 2.0, 2.9], "600 K": [3.0, 3.0, 3.1, 3.5], "900 K": [3.9, 3.9, 4.0, 4.3]}, "seebeck_mass_in_electron_masses": {"300 K": [3.0, 3.0, 3.1, 4.3], "600 K": [4.2, 4.2, 4.3, 4.7], "900 K": [4.7, 4.7, 4.7, 4.8]}, "highest_power_factor_over_relaxation_time_1e10_W_per_m_K2_s": {"300 K": 13, "600 K": 32, "900 K": 41}, "doping_at_that_power_factor_per_cm3": {"300 K": 1e+21, "600 K": 1e+21, "900 K": 1e+21}, "seebeck_coefficient_at_that_power_factor_microvolt_per_K": {"300 K": 115, "600 K": 199, "900 K": 249}, "gap_of_these_bands_eV": 4.26}, "ground_state": {"method": "r²SCAN", "program": "dft", "energy_above_hull_meV_per_atom": 27, "magnetic_order": "none"}, "notes_on_the_results": {"notes": ["The bands have a gap of 4.26 eV, against a gap of 4.28 eV without spin–orbit coupling.", "Within 0.3 eV of their top, the valence bands have maxima at the zone-boundary point k = (0.5, 0.5, 0) (2 valleys), at Γ (one valley, 0.08 eV lower), at Γ (one valley, 0.18 eV lower), at a point near k = (0.36, 0, 0.01) (4 valleys, 0.25 eV lower) and further off at other points. Here k is in the reciprocal axes of the conventional cell. Valleys with a barrier of under 15 meV between them count as one. Where two bands cross, the interpolation can make the crossing look like a valley.", "The sums count the calculated bands' states within 1.2 eV of the band edges, with BoltzTraP2's limit on the Fermi function's argument (fd._FD_XMAX) set to 60. For the second set, our script finds the mean squared velocity at each energy in bins of 0.005 meV, on up to eight randomly shifted k-meshes.", "BoltzTraP2 interpolated the bands from 294 k-points that symmetry leaves distinct, and misses further points near the edges by about 1 meV. The crystal's lattice planes lie up to 10.5 Å apart, so each k-point near a band edge was put on a line of 12 across the zone, at right angles to those planes. As a check, the sums were repeated with lines of half as many, and with a Fourier series that is smoother from one line to the next, each time with other random shifts. That changes the given tables of Seebeck coefficients and conductivities by 3% or less, with a coefficient's size taken as at least 86 μV/K and at most 500.", "The highest power factor is sought among the dopings of 10¹⁷ to 10²¹ per cm³ that give the coefficient the carriers' own sign, and leave the Fermi level within 0.5 eV of the gap. At 300, 600 and 900 K it is still rising at one of those limits.", "The remaining notes are on the crystal's structure and ground state.", "Another structure of this formula, one from the Materials Project in space group Ccce, lies 15 meV per atom below the crystal."]}, "run_times": {"this_property": ["r²SCAN+SOC single point with band energies, 3 runs (12 atoms, 64 k-points): from 11 s (bands at 30 k-points) to 24 s (bands at 87 k-points) on 16 vCPUs (AMD EPYC), summing to 49 s.", "r²SCAN+SOC single point with band energies (12 atoms, 64 k-points, bands at 156 k-points): 5.5 min on 4 vCPUs (Intel Xeon).", "BoltzTraP2, band interpolation and Boltzmann transport, 3 runs (12 atoms, 16 bands): from 21 s to 26 s (both of those: 294 irreducible k-points) on 4 vCPUs (AMD EPYC), summing to 70 s.", "BoltzTraP2, band interpolation and search for valleys (12 atoms, 16 bands, 144 irreducible k-points): 3 s on 4 vCPUs (Intel Xeon).", "Together these used 40 vCPU-minutes."]}}